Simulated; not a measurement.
{"step": "IrF6* + SiH3* → IrF5* + SiH3F*", "face": "Ir(100)", "about": "Part of a network of reactions for the thermal atomic layer deposition of Ir on itself. The slab was cut from the crystal at rev-vdW-DF2's lattice (a = 3.859 Å), and is 7.7 Å thick, with its lowest 60% of atoms held. In rev-vdW-DF2 its surface energy is 22% above that of the lowest face that was tried, (111). In rev-vdW-DF2's tests of this slab with Cl, CO and an adatom, a finer k-mesh than the energies' moved an energy of adsorption by up to 0.009 eV (0.5%), a wider cell (where the site was the same) by 0.02 eV (0.9%), and more held layers by 0.06 eV (3.3%), where the percentages are of those energies' mean size. This face is as it was cut. A real clean Ir(100) takes on a denser, nearly hexagonal top layer, which many adsorbates undo, and which wasn't calculated.", "method": "Plane-wave PAW DFT in our DFT code. rev-vdW-DF2 made the structures and vibrations, from starts that learned potentials proposed, and r²SCAN+rVV10, optB88-vdW and RPBE are single points on those structures. optB88-vdW is close kin to rev-vdW-DF2, so their agreement shows little, and RPBE has no dispersion, so it binds large fragments too weakly. A star marks what is adsorbed. Each fragment is alone in its cell on a clean face, where a film that grows is crowded and rough. Energies are electronic, with no zero-point energy unless they say so. The slab is Ir80, with its lowest 48 atoms held, in a cell of 1.19 nm² by 25 Å, with a dipole correction. Its k-mesh is 2×2 shifted for structures and 3×3 shifted for energies, which are extrapolated from a Gaussian smearing of 0.2 eV. Each energy had a search for lower electronic states. rev-vdW-DF2's also tested for a magnet, and the other methods have spin only where it found one. Reactants and products are each at their lowest found, and apart, from runs that aren't among those timed here. For a metal complex that any cycle doses, a whole silane, H2, O2, O3 and N2O, that is only among the forms in which it lands from the gas.", "search": "The learned potential PET-MAD began 36 scans and 80 guesses with the bonds half made, and refined the lowest.", "known_errors": ["Against 9 binding energies of H, O and small molecules on Ru, Rh and Ir, derived from measurements, the mean absolute error was 0.33 eV (29% of the mean size) in rev-vdW-DF2, 0.49 (43%) in r²SCAN+rVV10, 0.33 (29%) in optB88-vdW and 0.29 (25%) in RPBE. In rev-vdW-DF2, all of them were too strong. RPBE's error is mostly that of NH₃ and two alkanes, which it binds too weakly or not at all. In rev-vdW-DF2, 7 differences between them of over 0.2 eV (0.61 on average) were 25% off, and 100% had the right sign. So rev-vdW-DF2 missed our pass mark (0.2 eV and 25%, with differences under 50% off and 85% right in sign). Trends between faces are barely tested. No measured case had a halogen, a precursor or a large ligand, or was on Mo or a compound.", "In all 26 whole reactions that were checked against tabulated enthalpies (of metal halides, carbonyls and RuO₄), all four methods put the way from the gaseous precursor to the film too far uphill, by a mean 1.6 to 1.9 eV a molecule (47% to 57% of the mean size). Their spread doesn't show this error, and how it's shared among the steps is unknown.", "A random 162 steps were searched again on PET-MAD alone, about three times as hard and from another seed. In rev-vdW-DF2 its top was over 0.1 eV lower (about 14% of a typical barrier) in 24, and that much higher in 11. Only 10 of the lower ones were converged saddles that lead to the products, and those were at most 0.5 eV lower.", "As a test of the program alone, VASP made r²SCAN+rVV10 single points on the same structures for 1099 steps of smaller fragments without spin. Its barriers differed from our DFT code's by a mean 0.004 eV (0.6% of their mean size), and by at most 0.03."], "outcome": "Its barrier is unknown, which doesn't show that the step is slow. The search with the potential found no path from these reactants to these products.", "notes": ["SiH3* has no energy, as it relaxed to SiH* + 2 H*.", "SiH3F* has no energy, as it relaxed to SiHF* + 2 H*."], "run_times": ["a search for a fragment's poses with the learned potential PET-MAD (87 atoms): 907 s on 16 vCPUs (AMD EPYC).", "a search for a step's saddles with the learned potential PET-MAD (91 atoms): 1,732 s on 16 vCPUs (Intel Xeon)."]}